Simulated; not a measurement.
{"formula": "CaTiO3", "space_group": "Pnma", "property": "Bader charges", "method": {"name": "r²SCAN, with Bader's analysis of the density", "program": "our DFT code", "known_error": "In our tests on over 100 crystals, our DFT code's and VASP's mean charges of an element differed by 0.01 e in the median, and by about 0.3 e at most, in perchlorates, where our DFT code's match a calculation with all the electrons."}, "notes": ["A Bader charge is not an oxidation state: in a salt it's usually smaller, and in an alloy it also counts how the atoms share the space.", "Our own script averages the atoms' charges, and gives any maximum of the density on a bond between two like atoms of a non-metal or metalloid to those atoms.", "The remaining notes are on the crystal's structure and ground state.", "The gap in r²SCAN is typically 20 to 30% too narrow, by our tests."], "structure": {"cell": {"a": 5.451, "b": 7.624, "c": 5.362}, "sites": [["Ca", "4c", 0.0419, 0.25, 0.4912], ["Ti", "4a", 0, 0, 0], ["O", "4c", 0.481, 0.25, 0.5768], ["O", "8d", 0.21, 0.5403, 0.7094]], "relaxed_in": "r²SCAN", "starting_structure": "a measured one from the Crystallography Open Database"}, "values": {"mean_charges_e": {"Ca": 1.6, "Ti": 2.34, "O": -1.31}, "mean_basin_volumes_Å3": {"Ca": 11.3, "Ti": 6.7, "O": 12.6}}, "ground_state": {"method": "r²SCAN", "program": "our DFT code", "energy_above_hull_meV_per_atom": 0, "magnetic_order": "none"}, "run_times": {"this_property": ["Our DFT code, r²SCAN single point with Bader charges (20 atoms, 200 k-points): 19 s on 4 vCPUs (AMD EPYC)."]}}